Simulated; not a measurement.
{"series": "Ions by the loss of H from SnHₙEt, in the gas", "what_changes": "the number of H ligands, n", "about": "These values are gathered from the members' own records, and the series may have further members that aren't given here. A pair of members is compared in the methods that have both. The methods disagree on it if two put it in opposite orders, each by more than any stated margin, and it's otherwise too close to tell if one is within that margin. Signs are counted likewise. A percentage is null where the mean size is within the margin. Agreement between methods doesn't show that they're right.", "quantities": [{"quantity": "the threshold at 0 K of dissociative attachment, with the electron on what is lost, in eV", "methods_and_checks": ["A threshold is the least energy that an electron has to bring for the parts at rest, with no barrier or resonance calculated, and a negative one means that the step gives out energy. Single points in PySCF, in a triple-zeta basis with diffuse functions (quadruple zeta for CCSD(T)), on ωB97X-D3(BJ) structures, with a shared spin–orbit shift and, unless the value is vertical, zero-point energy. A member may never have been made. Each ion has the lowest form that any start reached. Other isomers weren't searched for, and may lie lower. Thresholds of attachment aren't checked against measurements."], "members": [{"member": "e⁻ + SnHEt → SnEt + H⁻", "ωB97M-V": 1.85, "PBE0-D3(BJ)": 1.93, "r²SCAN-D4": 1.87, "B2GP-PLYP-D3(BJ)": 2.01, "CCSD(T)": 1.89}, {"member": "e⁻ + SnH2Et → SnHEt + H⁻", "ωB97M-V": 1.26, "PBE0-D3(BJ)": 1.43, "r²SCAN-D4": 1.46, "B2GP-PLYP-D3(BJ)": 1.41, "CCSD(T)": 1.28}, {"member": "e⁻ + SnH3Et → SnH2Et + H⁻", "ωB97M-V": 2.45, "PBE0-D3(BJ)": 2.51, "r²SCAN-D4": 2.42, "B2GP-PLYP-D3(BJ)": 2.63, "CCSD(T)": 2.51}], "agreement": {"margin": 0.05, "all methods": {"on_each_member's_sign": {"agree": 3, "disagree": 0}, "on_each_pair's_order": {"agree": 3, "disagree": 0}}, "PBE0-D3(BJ) against ωB97M-V": {"on_each_member's_sign": {"agree": 3, "disagree": 0}, "on_each_pair's_order": {"agree": 3, "disagree": 0}, "mean_difference": 0.103, "mean_absolute_difference_as_percent_of_the_mean_size": 5.6, "mean_absolute_difference_in_changes_between_members_as_percent_of_their_mean_size": 9.2}, "r²SCAN-D4 against ωB97M-V": {"on_each_member's_sign": {"agree": 3, "disagree": 0}, "on_each_pair's_order": {"agree": 3, "disagree": 0}, "mean_difference": 0.0633, "mean_absolute_difference_as_percent_of_the_mean_size": 4.5, "mean_absolute_difference_in_changes_between_members_as_percent_of_their_mean_size": 19.3}, "B2GP-PLYP-D3(BJ) against ωB97M-V": {"on_each_member's_sign": {"agree": 3, "disagree": 0}, "on_each_pair's_order": {"agree": 3, "disagree": 0}, "mean_difference": 0.163, "mean_absolute_difference_as_percent_of_the_mean_size": 8.8, "mean_absolute_difference_in_changes_between_members_as_percent_of_their_mean_size": 2.5}, "CCSD(T) against ωB97M-V": {"on_each_member's_sign": {"agree": 3, "disagree": 0}, "on_each_pair's_order": {"agree": 3, "disagree": 0}, "mean_difference": 0.04, "mean_absolute_difference_as_percent_of_the_mean_size": 2.2, "mean_absolute_difference_in_changes_between_members_as_percent_of_their_mean_size": 3.4}}}, {"quantity": "the threshold at 0 K of dissociative ionisation, in eV", "methods_and_checks": ["A threshold is the least energy that an electron has to bring for the parts at rest, with no barrier or resonance calculated, and a negative one means that the step gives out energy. Single points in PySCF, in a triple-zeta basis with diffuse functions (quadruple zeta for CCSD(T)), on ωB97X-D3(BJ) structures, with a shared spin–orbit shift and, unless the value is vertical, zero-point energy. A member may never have been made. Each ion has the lowest form that any start reached. Other isomers weren't searched for, and may lie lower. The check that follows covers only the members that are marked as within it. On 16 measured thresholds of dissociative ionisation (of halomethanes, three hydrides and three carbonyls), ωB97M-V is off by a mean of 0.25 eV (2.1%), which passes the limit of 3% that was set beforehand, as do its trends."], "members": [{"member": "e⁻ + SnHEt → SnEt⁺ + H + 2 e⁻", "ωB97M-V": 9.27, "PBE0-D3(BJ)": 9.21, "r²SCAN-D4": 9.33, "B2GP-PLYP-D3(BJ)": 9.16, "CCSD(T)": 9.32}, {"member": "e⁻ + SnH2Et → SnHEt⁺ + H + 2 e⁻", "ωB97M-V": 9.87, "PBE0-D3(BJ)": 9.77, "r²SCAN-D4": 9.86, "B2GP-PLYP-D3(BJ)": 9.76, "CCSD(T)": 9.95}, {"member": "e⁻ + SnH3Et → SnH2Et⁺ + H + 2 e⁻", "ωB97M-V": 10.18, "PBE0-D3(BJ)": 10.09, "r²SCAN-D4": 10.2, "B2GP-PLYP-D3(BJ)": 10.09, "CCSD(T)": 10.25}], "agreement": {"margin": 0.05, "all methods": {"on_each_member's_sign": {"agree": 3, "disagree": 0}, "on_each_pair's_order": {"agree": 3, "disagree": 0}}, "PBE0-D3(BJ) against ωB97M-V": {"on_each_member's_sign": {"agree": 3, "disagree": 0}, "on_each_pair's_order": {"agree": 3, "disagree": 0}, "mean_difference": -0.0833, "mean_absolute_difference_as_percent_of_the_mean_size": 0.9, "mean_absolute_difference_in_changes_between_members_as_percent_of_their_mean_size": 4.4}, "r²SCAN-D4 against ωB97M-V": {"on_each_member's_sign": {"agree": 3, "disagree": 0}, "on_each_pair's_order": {"agree": 3, "disagree": 0}, "mean_difference": 0.0233, "mean_absolute_difference_as_percent_of_the_mean_size": 0.3, "mean_absolute_difference_in_changes_between_members_as_percent_of_their_mean_size": 7.7}, "B2GP-PLYP-D3(BJ) against ωB97M-V": {"on_each_member's_sign": {"agree": 3, "disagree": 0}, "on_each_pair's_order": {"agree": 3, "disagree": 0}, "mean_difference": -0.103, "mean_absolute_difference_as_percent_of_the_mean_size": 1.1, "mean_absolute_difference_in_changes_between_members_as_percent_of_their_mean_size": 2.2}, "CCSD(T) against ωB97M-V": {"on_each_member's_sign": {"agree": 3, "disagree": 0}, "on_each_pair's_order": {"agree": 3, "disagree": 0}, "mean_difference": 0.0667, "mean_absolute_difference_as_percent_of_the_mean_size": 0.7, "mean_absolute_difference_in_changes_between_members_as_percent_of_their_mean_size": 3.3}}}, {"quantity": "the threshold at 0 K of dissociative attachment, with the electron on what remains, in eV", "methods_and_checks": ["A threshold is the least energy that an electron has to bring for the parts at rest, with no barrier or resonance calculated, and a negative one means that the step gives out energy. Single points in PySCF, in a triple-zeta basis with diffuse functions (quadruple zeta for CCSD(T)), on ωB97X-D3(BJ) structures, with a shared spin–orbit shift and, unless the value is vertical, zero-point energy. A member may never have been made. Each ion has the lowest form that any start reached. Other isomers weren't searched for, and may lie lower. Thresholds of attachment aren't checked against measurements."], "members": [{"member": "e⁻ + SnHEt → SnEt⁻ + H", "ωB97M-V": 1.74, "PBE0-D3(BJ)": 1.52, "r²SCAN-D4": 1.44, "B2GP-PLYP-D3(BJ)": 1.63, "CCSD(T)": 1.63}, {"member": "e⁻ + SnH2Et → SnHEt⁻ + H", "ωB97M-V": 1.07, "PBE0-D3(BJ)": 0.98, "r²SCAN-D4": 0.99, "B2GP-PLYP-D3(BJ)": 0.98, "CCSD(T)": 1.0}, {"member": "e⁻ + SnH3Et → SnH2Et⁻ + H", "ωB97M-V": 1.47, "PBE0-D3(BJ)": 1.41, "r²SCAN-D4": 1.39, "B2GP-PLYP-D3(BJ)": 1.43, "CCSD(T)": 1.44}], "agreement": {"margin": 0.05, "all methods": {"on_each_member's_sign": {"agree": 3, "disagree": 0}, "on_each_pair's_order": {"agree": 2, "disagree": 0, "too_close_to_tell": 1}}, "PBE0-D3(BJ) against ωB97M-V": {"on_each_member's_sign": {"agree": 3, "disagree": 0}, "on_each_pair's_order": {"agree": 3, "disagree": 0}, "mean_difference": -0.123, "mean_absolute_difference_as_percent_of_the_mean_size": 8.6, "mean_absolute_difference_in_changes_between_members_as_percent_of_their_mean_size": 23.9}, "r²SCAN-D4 against ωB97M-V": {"on_each_member's_sign": {"agree": 3, "disagree": 0}, "on_each_pair's_order": {"agree": 2, "disagree": 0, "too_close_to_tell": 1}, "mean_difference": -0.153, "mean_absolute_difference_as_percent_of_the_mean_size": 10.7, "mean_absolute_difference_in_changes_between_members_as_percent_of_their_mean_size": 32.8}, "B2GP-PLYP-D3(BJ) against ωB97M-V": {"on_each_member's_sign": {"agree": 3, "disagree": 0}, "on_each_pair's_order": {"agree": 3, "disagree": 0}, "mean_difference": -0.08, "mean_absolute_difference_as_percent_of_the_mean_size": 5.6, "mean_absolute_difference_in_changes_between_members_as_percent_of_their_mean_size": 10.4}, "CCSD(T) against ωB97M-V": {"on_each_member's_sign": {"agree": 3, "disagree": 0}, "on_each_pair's_order": {"agree": 3, "disagree": 0}, "mean_difference": -0.07, "mean_absolute_difference_as_percent_of_the_mean_size": 4.9, "mean_absolute_difference_in_changes_between_members_as_percent_of_their_mean_size": 11.9}}}]}